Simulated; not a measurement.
{"material": "Ta₅Si₃ on 4H-SiC(000-1)", "family": "contacts to silicon carbide", "design": {"semiconductor": "4H-SiC", "face": "(000-1)", "contact": "Ta5Si3"}, "name": "Ta₅Si₃ on 4H-SiC(000-1)", "semiconductor": "4H-SiC", "semiconductor_face": "(000-1)", "contact": "Ta5Si3", "contact_structure": "relaxed from COD 1528331", "contact_space_group": "I4/mcm", "spin": "none, so any magnetic order is left out", "terminating_element": null, "segregated_element": null, "method": "Periodic cells of alternating semiconductor and contact, each with two interfaces and its own orientation of the contact, which takes the strain. The learned potential PET-MAD chose each cell's endings and arrangement. Our DFT code then relaxed all but the semiconductor's middle in r²SCAN (PAW, 480 eV). A barrier joins r²SCAN's Fermi level to the bulk's HSE06 band edges through the electrostatic potential in that middle, with spin–orbit coupling in the valence edge. It is the named face's, and the interface energy is the mean of that face's and the opposite one's. The interface energy is against the bulk semiconductor and the strained contact, whose strain energy is the learned potential's, at the chemical potentials given, which are in the middle of any range that is left free, and against the pure element for any added atoms. That with no reservoir has each cell at the potentials that favour it least, of those that the two crystals allow. A relaxation has settled once its forces are under 0.12 eV/Å and the next step promises under 0.03 eV, or once they are under 0.35 eV/Å and two steps have gained under 0.03 eV.", "check_against_measurements": {"summary": "This method failed its comparison with measurements on such contacts. Against 8 published barriers of cleanly laid or reacted contacts on bare 6H-SiC, it was 0.39 eV off (root mean square), and 0.18 eV too high on average. Seven more, on oxygen-covered 3C-SiC, were 0.71 eV too low. Over all 15, the difference between two contacts was 0.51 eV off, which is worse than the 0.41 eV of predicting none, and had the right sign in only 12 of 23 pairs that differ by 0.2 eV or more. Most compounds, and interface energies, are unchecked. The calculated gaps are 0.11 to 0.14 eV under the measured ones in Hara's thesis (Kyoto University). So these values are this method's, and aren't known to be a real contact's.", "properties": {}}, "notes": ["with one cell, the barrier is that of the arrangement found, and another search could give a different one", "on this polar face the barrier is rough, as the potential's slope in the semiconductor's middle is followed in a straight line to the face", "every interface is clean and at 0 K; the search lets the outer 3 to 4 Å of each crystal mix, which for a reactive metal can take up most or all of the contact, as that may be only 11 Å thick", "the search is short and can miss the lowest arrangement, and the barriers have no image lowering or band bending", "the k-mesh is shifted to leave out the zone's centre, so states at a band's very edge aren't sampled; a negative barrier means that the Fermi level lies in the band, and its size is rough", "VASP supplied the band edges' small steps from the k-mesh to the true extrema, and the spin–orbit shift", "the search could add or remove outer atoms, so the element that meets the contact needn't be the one that usually ends this face"], "electron_barrier_eV": 1.57, "hole_barrier_eV": 1.57, "hse06_band_gap_eV": 3.14, "interface_energy_J_per_m2": 2.57, "interface_energy_with_no_reservoir_J_per_m2": 2.63, "values_are": "means over the cells", "cells_without_a_result": 0, "barrier_standard_error_eV": 0.27, "barrier_standard_error_is": "from the 0.27 eV by which such a contact's cells usually scatter", "chemical_potentials_against_the_elements_eV": {"Si": -0.36, "C": -0.36, "Ta": -0.86}, "cells": [{"contact_face": "(103)", "contact_strains_percent": [-5.8, -6.9], "area_angstrom2": 65.5, "formula": "C73Si95Ta39", "electron_barrier_eV": 1.57, "hole_barrier_eV": 1.57, "interface_energy_J_per_m2": 2.57, "rough_electron_barrier_at_the_opposite_face_eV": 1.1, "k_mesh": [4, 4, 1], "largest_force_eV_per_angstrom": 0.074, "relaxation_settled": true, "thickest_mixed_layer_angstrom": 0.1, "contact_atoms": 62, "contact_atoms_over_3.6_angstrom_from_the_semiconductors": 43, "structure_from_the_learned_potential": {"lattice_angstrom": [[-3.076, 5.327, 0.0], [-7.689, -7.991, 0.0], [1.673, 1.425, 37.156]], "species": ["Ta", "Ta", "Si", "Si", "Ta", "Ta", "Ta", "Si", "Ta", "Ta", "Si", "Si", "Ta", "C", "Ta", "Ta", "Si", "Si", "Si", "Si", "Si", "Si", "Si", "Si", "C", "C", "C", "C", "C", "C", "C", "C", "Si", "Si", "Si", "Si", "Si", "Si", "Si", "Si", "C", "C", "C", "C", "C", "C", "C", "C", "Si", "Si", "Si", "Si", "Si", "Si", "Si", "Si", "C", "C", "C", "C", "C", "C", "C", "C", "Si", "Si", "Si", "Si", "Si", "Si", "Si", "Si", "C", "C", "C", "C", "C", "C", "C", "C", "Si", "Si", "Si", "Si", "Si", "Si", "Si", "Si", "C", "C", "C", "C", "C", "C", "C", "C", "Si", "Si", "Si", "Si", "Si", "Si", "Si", "Si", "C", "C", "C", "C", "C", "C", "C", "C", "Si", "Si", "Si", "Si", "Si", "Si", "Si", "Si", "C", "C", "C", "C", "C", "C", "C", "C", "Si", "Si", "Si", "Si", "Si", "Si", "Si", "Si", "C", "C", "C", "C", "C", "C", "C", "C", "Si", "Si", "Si", "Si", "Si", "Si", "Si", "Si", "C", "C", "C", "C", "C", "C", "C", "C", "Ta", "Si", "Ta", "Si", "Ta", "Si", "Ta", "Ta", "Si", "Ta", "Ta", "Si", "Ta", "Si", "Ta", "Ta", "Ta", "Si", "Ta", "Si", "Ta", "Si", "Ta", "Ta", "Ta", "Si", "Ta", "Si", "Ta", "Si", "Ta", "Ta", "Ta", "Si", "Ta", "Si", "Ta", "Si", "Ta", "Ta", "Ta", "Si", "Ta", "Si", "Ta", "Si", "Ta"], "cartesian_positions_angstrom": [[-1.864, -0.423, -15.071], [-3.674, -2.617, -14.752], [-2.4, 1.932, -14.582], [-6.906, 0.144, -14.372], [-8.36, -1.884, -14.279], [-4.413, 0.429, -14.202], [-6.091, -4.052, -13.782], [-10.57, -2.849, -13.656], [-8.776, -4.45, -13.162], [-4.04, 3.01, -12.908], [-6.967, -6.131, -12.658], [-3.234, -1.134, -12.564], [-5.819, -1.526, -12.543], [-7.5, -2.84, -12.42], [-1.675, 0.89, -12.322], [-6.467, 1.551, -12.306], [-7.684, -2.728, -10.544], [-9.27, -5.255, -10.45], [-0.034, -0.013, -10.444], [-6.155, -5.346, -10.44], [-4.671, 2.638, -10.339], [-4.567, -2.608, -10.313], [-6.108, -0.015, -10.31], [-3.119, -0.013, -10.276], [-9.204, -1.815, -9.863], [-6.179, -1.809, -9.833], [-1.552, 0.924, -9.815], [-4.612, -4.441, -9.819], [-7.676, -4.449, -9.8], [-3.112, 3.568, -9.755], [-4.617, 0.878, -9.66], [-3.07, -1.757, -9.617], [-9.22, -1.788, -7.929], [-7.683, -4.443, -7.905], [-1.538, 0.902, -7.897], [-6.154, -1.781, -7.89], [-4.605, -4.433, -7.885], [-3.085, 3.561, -7.865], [-4.616, 0.891, -7.804], [-3.073, -1.763, -7.781], [-7.691, -0.89, -7.292], [-7.678, -6.219, -7.292], [-6.148, -3.553, -7.28], [-9.218, -3.552, -7.279], [-3.068, 1.786, -7.242], [-1.529, -0.862, -7.231], [-4.635, -0.892, -7.223], [-6.16, 1.774, -7.22], [-7.685, -6.216, -5.371], [-6.151, -3.552, -5.362], [-4.624, -0.89, -5.333], [-9.223, -3.55, -5.367], [-7.693, -0.89, -5.366], [-6.157, 1.774, -5.332], [-1.532, -0.875, -5.339], [-3.068, 1.782, -5.344], [-9.227, -1.776, -4.736], [-4.62, -4.444, -4.726], [-3.076, -1.772, -4.719], [-7.687, -4.44, -4.737], [-6.16, -1.779, -4.725], [-4.612, 0.89, -4.718], [-3.071, 3.557, -4.723], [-1.532, 0.896, -4.72], [-9.227, -1.776, -2.832], [-4.614, -4.44, -2.832], [-3.076, -1.776, -2.832], [-7.69, -4.44, -2.832], [-6.152, -1.776, -2.832], [-4.614, 0.888, -2.832], [-3.076, 3.552, -2.832], [-1.538, 0.888, -2.832], [-7.69, -2.664, -2.209], [-6.152, 0.0, -2.209], [-4.614, 2.664, -2.209], [-6.152, -5.327, -2.209], [-4.614, -2.664, -2.209], [-3.076, 0.0, -2.209], [-1.538, 2.664, -2.209], [0.0, 0.0, -2.209], [-7.69, -2.664, -0.315], [-6.152, 0.0, -0.315], [-4.614, 2.664, -0.315], [-6.152, -5.327, -0.315], [-4.614, -2.664, -0.315], [-3.076, 0.0, -0.315], [-1.538, 2.664, -0.315], [0.0, 0.0, -0.315], [-9.227, -1.776, 0.315], [-4.614, -4.44, 0.315], [-3.076, -1.776, 0.315], [-7.69, -4.44, 0.315], [-6.152, -1.776, 0.315], [-4.614, 0.888, 0.315], [-3.076, 3.552, 0.315], [-1.538, 0.888, 0.315], [-9.227, -1.776, 2.203], [-4.614, -4.44, 2.203], [-3.076, -1.776, 2.203], [-7.69, -4.44, 2.203], [-6.152, -1.776, 2.203], [-4.614, 0.888, 2.203], [-3.076, 3.552, 2.203], [-1.538, 0.888, 2.203], [-7.69, -6.215, 2.826], [-6.152, -3.552, 2.826], [-4.614, -0.888, 2.826], [-9.227, -3.552, 2.826], [-7.69, -0.888, 2.826], [-6.152, 1.776, 2.826], [-1.538, -0.888, 2.826], [-3.076, 1.776, 2.826], [-7.687, -6.216, 4.717], [-6.146, -3.548, 4.725], [-4.616, -0.888, 4.724], [-9.224, -3.547, 4.719], [-7.691, -0.888, 4.727], [-6.154, 1.775, 4.727], [-1.542, -0.895, 4.712], [-3.076, 1.773, 4.719], [-9.23, -1.773, 5.365], [-4.614, -4.444, 5.37], [-3.081, -1.776, 5.358], [-7.682, -4.437, 5.346], [-6.155, -1.772, 5.366], [-4.616, 0.885, 5.358], [-3.073, 3.556, 5.337], [-1.534, 0.877, 5.336], [-1.53, 0.861, 7.215], [-3.074, 3.554, 7.217], [-7.678, -4.44, 7.225], [-4.609, 0.893, 7.249], [-3.081, -1.773, 7.252], [-6.162, -1.771, 7.261], [-9.239, -1.773, 7.258], [-4.619, -4.45, 7.268], [-9.216, -5.352, 7.775], [-4.601, 2.673, 7.831], [-4.635, -2.677, 7.866], [-3.068, 0.013, 7.868], [-7.706, -2.666, 7.87], [-10.762, -2.672, 7.891], [-6.161, -5.328, 7.907], [-6.15, 0.004, 7.918], [-1.536, 2.631, 9.625], [-4.544, 2.701, 9.717], [-4.629, -2.676, 9.759], [-7.733, -2.704, 9.762], [-3.04, 0.045, 9.777], [-6.23, -5.312, 9.833], [-6.101, 0.039, 9.842], [-10.736, -2.697, 9.824], [-3.052, -1.765, 10.205], [-2.986, 3.5, 10.362], [-4.572, 0.969, 10.386], [-7.792, -4.462, 10.418], [-6.176, -1.808, 10.431], [-1.498, 0.876, 10.481], [-4.642, -4.447, 10.498], [-9.227, -1.756, 10.495], [-7.626, -0.936, 11.982], [-3.31, -1.934, 12.005], [-1.687, 2.536, 12.186], [-4.208, 1.347, 12.252], [-5.374, -3.206, 12.409], [-7.873, -3.521, 12.489], [-10.096, -2.292, 12.677], [-2.233, -0.055, 13.149], [-3.571, 3.522, 13.476], [-4.88, -0.651, 13.751], [-6.61, -5.071, 14.057], [-7.175, 0.497, 14.16], [-5.691, 2.524, 14.239], [-0.911, 1.463, 14.467], [-7.341, -2.011, 14.62], [-9.164, -4.195, 14.923], [-3.239, 1.661, 15.392], [-9.702, -1.881, 15.407], [-4.876, -2.939, 15.795], [-3.392, -0.874, 15.863], [-0.886, -0.668, 15.921], [-7.131, -3.927, 16.323], [-5.659, 0.234, 16.356], [-8.448, -0.235, 16.752], [-8.136, -6.043, 17.158], [-6.71, -1.873, 17.216], [-5.227, 2.837, 17.514], [-2.705, 3.074, 17.615], [-8.946, -2.846, 17.737], [-4.125, -3.939, 18.083], [-2.869, 0.557, 18.074], [-4.668, -1.61, 18.513], [-6.464, -3.768, 18.972], [-5.211, 0.72, 18.946], [-0.39, -0.355, 19.286], [-6.624, -6.28, 19.428], [-7.179, -0.729, 19.52], [-2.622, -1.346, 19.808], [-8.883, -5.157, 19.874], [-3.959, 2.351, 20.27], [-3.675, -3.447, 20.668], [-2.211, 0.712, 20.697], [-8.43, -2.536, 21.116], [-5.921, -2.339, 21.203], [-4.456, -0.292, 21.216], [-2.706, 4.007, 21.602], [-6.095, -4.85, 21.679]]}, "structure_relaxed_in_r2scan": {"lattice_angstrom": [[-3.076, 5.327, 0.0], [-7.689, -7.991, 0.0], [1.709, 1.4, 37.294]], "species": ["Ta", "Ta", "Si", "Si", "Ta", "Ta", "Ta", "Si", "Ta", "Ta", "Si", "Si", "Ta", "C", "Ta", "Ta", "Si", "Si", "Si", "Si", "Si", "Si", "Si", "Si", "C", "C", "C", "C", "C", "C", "C", "C", "Si", "Si", "Si", "Si", "Si", "Si", "Si", "Si", "C", "C", "C", "C", "C", "C", "C", "C", "Si", "Si", "Si", "Si", "Si", "Si", "Si", "Si", "C", "C", "C", "C", "C", "C", "C", "C", "Si", "Si", "Si", "Si", "Si", "Si", "Si", "Si", "C", "C", "C", "C", "C", "C", "C", "C", "Si", "Si", "Si", "Si", "Si", "Si", "Si", "Si", "C", "C", "C", "C", "C", "C", "C", "C", "Si", "Si", "Si", "Si", "Si", "Si", "Si", "Si", "C", "C", "C", "C", "C", "C", "C", "C", "Si", "Si", "Si", "Si", "Si", "Si", "Si", "Si", "C", "C", "C", "C", "C", "C", "C", "C", "Si", "Si", "Si", "Si", "Si", "Si", "Si", "Si", "C", "C", "C", "C", "C", "C", "C", "C", "Si", "Si", "Si", "Si", "Si", "Si", "Si", "Si", "C", "C", "C", "C", "C", "C", "C", "C", "Ta", "Si", "Ta", "Si", "Ta", "Si", "Ta", "Ta", "Si", "Ta", "Ta", "Si", "Ta", "Si", "Ta", "Ta", "Ta", "Si", "Ta", "Si", "Ta", "Si", "Ta", "Ta", "Ta", "Si", "Ta", "Si", "Ta", "Si", "Ta", "Ta", "Ta", "Si", "Ta", "Si", "Ta", "Si", "Ta", "Ta", "Ta", "Si", "Ta", "Si", "Ta", "Si", "Ta"], "cartesian_positions_angstrom": [[-1.904, -0.418, -15.108], [-3.716, -2.63, -14.801], [-2.405, 1.94, -14.63], [-6.952, 0.145, -14.426], [-8.38, -1.888, -14.302], [-4.468, 0.462, -14.294], [-6.122, -4.064, -13.83], [-10.601, -2.799, -13.688], [-8.791, -4.437, -13.242], [-4.058, 3.044, -12.989], [-6.93, -6.094, -12.597], [-3.239, -1.087, -12.665], [-5.817, -1.503, -12.632], [-7.506, -2.815, -12.432], [-1.655, 0.926, -12.318], [-6.432, 1.59, -12.38], [-7.673, -2.72, -10.536], [-9.27, -5.218, -10.468], [-0.011, -0.006, -10.426], [-6.171, -5.366, -10.413], [-4.626, 2.631, -10.392], [-4.595, -2.647, -10.334], [-6.127, -0.008, -10.354], [-3.13, -0.042, -10.324], [-9.196, -1.83, -9.819], [-6.166, -1.8, -9.804], [-1.564, 0.923, -9.844], [-4.636, -4.463, -9.784], [-7.683, -4.44, -9.783], [-3.106, 3.574, -9.738], [-4.613, 0.869, -9.686], [-3.067, -1.788, -9.663], [-9.215, -1.803, -7.911], [-7.688, -4.443, -7.9], [-1.545, 0.899, -7.907], [-6.151, -1.785, -7.876], [-4.613, -4.446, -7.872], [-3.084, 3.561, -7.862], [-4.612, 0.879, -7.825], [-3.074, -1.781, -7.815], [-7.691, -0.899, -7.268], [-7.683, -6.226, -7.292], [-6.152, -3.558, -7.261], [-9.223, -3.562, -7.253], [-3.072, 1.78, -7.245], [-1.539, -0.869, -7.242], [-4.625, -0.901, -7.225], [-6.156, 1.764, -7.225], [-7.687, -6.22, -5.373], [-6.153, -3.555, -5.357], [-4.621, -0.894, -5.338], [-9.225, -3.554, -5.359], [-7.691, -0.894, -5.359], [-6.155, 1.769, -5.338], [-1.536, -0.878, -5.348], [-3.071, 1.777, -5.348], [-9.228, -1.778, -4.731], [-4.617, -4.445, -4.723], [-3.074, -1.776, -4.72], [-7.688, -4.445, -4.732], [-6.156, -1.781, -4.721], [-4.611, 0.886, -4.719], [-3.075, 3.554, -4.723], [-1.533, 0.893, -4.722], [-9.227, -1.776, -2.832], [-4.614, -4.44, -2.832], [-3.076, -1.776, -2.832], [-7.69, -4.44, -2.832], [-6.152, -1.776, -2.832], [-4.614, 0.888, -2.832], [-3.076, 3.552, -2.832], [-1.538, 0.888, -2.832], [-7.69, -2.664, -2.209], [-6.152, 0.0, -2.209], [-4.614, 2.664, -2.209], [-6.152, -5.327, -2.209], [-4.614, -2.664, -2.209], [-3.076, 0.0, -2.209], [-1.538, 2.664, -2.209], [0.0, 0.0, -2.209], [-7.69, -2.664, -0.315], [-6.152, 0.0, -0.315], [-4.614, 2.664, -0.315], [-6.152, -5.327, -0.315], [-4.614, -2.664, -0.315], [-3.076, 0.0, -0.315], [-1.538, 2.664, -0.315], [0.0, 0.0, -0.315], [-9.227, -1.776, 0.315], [-4.614, -4.44, 0.315], [-3.076, -1.776, 0.315], [-7.69, -4.44, 0.315], [-6.152, -1.776, 0.315], [-4.614, 0.888, 0.315], [-3.076, 3.552, 0.315], [-1.538, 0.888, 0.315], [-9.227, -1.776, 2.203], [-4.614, -4.44, 2.203], [-3.076, -1.776, 2.203], [-7.69, -4.44, 2.203], [-6.152, -1.776, 2.203], [-4.614, 0.888, 2.203], [-3.076, 3.552, 2.203], [-1.538, 0.888, 2.203], [-7.69, -6.215, 2.826], [-6.152, -3.552, 2.826], [-4.614, -0.888, 2.826], [-9.227, -3.552, 2.826], [-7.69, -0.888, 2.826], [-6.152, 1.776, 2.826], [-1.538, -0.888, 2.826], [-3.076, 1.776, 2.826], [-7.691, -6.213, 4.717], [-6.15, -3.546, 4.724], [-4.619, -0.884, 4.722], [-9.229, -3.545, 4.72], [-7.694, -0.885, 4.725], [-6.158, 1.778, 4.725], [-1.543, -0.888, 4.713], [-3.079, 1.777, 4.721], [-9.232, -1.768, 5.359], [-4.617, -4.441, 5.365], [-3.084, -1.772, 5.352], [-7.684, -4.433, 5.343], [-6.156, -1.768, 5.362], [-4.621, 0.891, 5.352], [-3.078, 3.56, 5.339], [-1.536, 0.884, 5.336], [-1.533, 0.876, 7.218], [-3.08, 3.566, 7.223], [-7.684, -4.433, 7.225], [-4.616, 0.902, 7.241], [-3.084, -1.764, 7.244], [-6.166, -1.766, 7.257], [-9.247, -1.767, 7.255], [-4.623, -4.443, 7.261], [-9.219, -5.334, 7.778], [-4.61, 2.68, 7.833], [-4.637, -2.67, 7.86], [-3.078, 0.024, 7.851], [-7.71, -2.658, 7.862], [-10.765, -2.658, 7.892], [-6.162, -5.32, 7.904], [-6.154, 0.012, 7.908], [-1.553, 2.66, 9.626], [-4.562, 2.703, 9.724], [-4.632, -2.664, 9.748], [-7.738, -2.691, 9.753], [-3.053, 0.059, 9.756], [-6.236, -5.308, 9.828], [-6.107, 0.038, 9.827], [-10.76, -2.673, 9.834], [-3.07, -1.748, 10.212], [-3.01, 3.518, 10.357], [-4.588, 0.961, 10.404], [-7.787, -4.442, 10.413], [-6.183, -1.804, 10.421], [-1.529, 0.905, 10.432], [-4.642, -4.444, 10.51], [-9.229, -1.742, 10.497], [-7.62, -0.93, 12.006], [-3.324, -1.892, 12.014], [-1.677, 2.505, 12.202], [-4.22, 1.309, 12.28], [-5.316, -3.26, 12.428], [-7.827, -3.567, 12.478], [-10.027, -2.332, 12.741], [-2.204, -0.074, 13.216], [-3.538, 3.479, 13.493], [-4.85, -0.685, 13.814], [-6.552, -5.085, 14.107], [-7.137, 0.483, 14.186], [-5.669, 2.491, 14.208], [-0.881, 1.463, 14.493], [-7.306, -2.013, 14.625], [-9.13, -4.206, 14.974], [-3.218, 1.644, 15.441], [-9.665, -1.89, 15.449], [-4.843, -2.958, 15.809], [-3.34, -0.9, 15.893], [-0.839, -0.677, 15.956], [-7.103, -3.944, 16.364], [-5.618, 0.227, 16.375], [-8.423, -0.25, 16.811], [-8.115, -6.064, 17.217], [-6.673, -1.878, 17.253], [-5.203, 2.829, 17.568], [-2.686, 3.067, 17.666], [-8.92, -2.854, 17.787], [-4.11, -3.947, 18.132], [-2.832, 0.54, 18.096], [-4.639, -1.617, 18.549], [-6.458, -3.772, 19.046], [-5.185, 0.701, 19.0], [-0.374, -0.371, 19.351], [-6.607, -6.298, 19.478], [-7.164, -0.741, 19.578], [-2.62, -1.366, 19.875], [-8.864, -5.155, 19.915], [-3.953, 2.332, 20.329], [-3.688, -3.472, 20.752], [-2.194, 0.705, 20.756], [-8.448, -2.548, 21.183], [-5.937, -2.354, 21.318], [-4.459, -0.312, 21.29], [-2.704, 3.992, 21.668], [-6.078, -4.886, 21.705]]}}], "notes_on_the_results": {"notes": ["the search could add or remove atoms at the chemical potentials given, as if from a reservoir, and the interface energy includes what that gained; had the two crystals been their only source, with pure elements left over, the same cells would give 2.63 J/m², or less if those elements reacted in turn"]}, "run_times": ["structure search with the learned potential PET-MAD (207 atoms): 1,162 s on 16 vCPUs (AMD EPYC).", "r²SCAN relaxation in our DFT code (207 atoms): 166 s on 16 vCPUs (AMD EPYC).", "r²SCAN single point in our DFT code (207 atoms): 655 s on 16 vCPUs (AMD EPYC)."]}